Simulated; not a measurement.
{"formula": "NaSb3O4Br2", "space_group": "Amm2", "property": "band gap", "method": {"name": "HSE06, without phonons or spin–orbit coupling, but for the values that name the coupling", "program": "dft", "known_error": "In our tests on 31 oxides and halides of Zn, Cd, Ga, In, Ge, Sn or Sb, HSE06's gap was nearly always narrower than the measured one, by 0.55 eV on average."}, "notes": ["HSE06's band edges were sought on its k-mesh, at points where the ground state's bands lie at or near their edges, and where its own levels pointed to a narrower gap. So a place that symmetry doesn't fix is usually taken from those bands, and is only rough.", "The change that spin–orbit coupling makes to the gap is from HSE06 made self-consistent with it.", "Coordinates of k are in the reciprocal axes of the conventional cell."], "structure": {"cell": {"a": 5.384, "b": 5.396, "c": 12.501}, "sites": [["Na", "2a", 0, 0, 0], ["Sb", "2a", 0, 0, 0.3036], ["Sb", "2b", 0.5, 0, 0.4723], ["Sb", "2b", 0.5, 0, 0.8029], ["O", "8f", 0.2599, 0.2391, 0.3843], ["Br", "2a", 0, 0, 0.6381], ["Br", "2b", 0.5, 0, 0.1273]], "relaxed_in": "r²SCAN", "starting_structure": "a calculated one, made by putting other elements into a structure from the Materials Project or the Crystallography Open Database and relaxing it with the learned potential PET-OMat"}, "values": {"band_gap_eV": 2.44, "gap_type": "indirect", "valence_top_at": "near k = (0.5, 0.4, 1)", "conduction_bottom_at": "zone-boundary point k = (0, 0, 1)", "least_direct_gap_eV": 3.46, "least_direct_gap_at": "Γ", "band_gap_with_spin_orbit_eV": 2.38, "least_direct_gap_with_spin_orbit_eV": 3.42}, "ground_state": {"method": "r²SCAN", "program": "dft", "energy_above_hull_meV_per_atom": 30, "band_gap_eV": 1.97, "band_gap_with_spin_orbit_eV": 1.9, "magnetic_order": "none"}, "run_times": {"this_property": ["HSE06 single point with band energies, 2 runs (10 atoms): 11 s (3×3×3 k-mesh, bands at 2 k-points) and 20 s (75 k-points, bands at 8 k-points) on 16 vCPUs.", "HSE06+SOC single point with band energies (10 atoms, 3×3×3 k-mesh, bands at 2 k-points): 72 s on 16 vCPUs (AMD EPYC).", "Together these used 27 vCPU-minutes."]}}